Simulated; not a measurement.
{"formula": "K2AgAs3Se6", "space_group": "P2_1/c", "property": "point defect", "of": {"defect": "N on Se's site", "site": ["Se", "4e", 0.2158, 0.0943, 0.9196]}, "method": {"name": "DD-RSH-CAM supercell at one k-point, with the atoms held where r²SCAN+rVV10 left them after a search in PBEsol, and corrected for its size", "program": "VASP 6.6.1, with our DFT code for the band gap and the permittivities, and pydefect 0.10.1 for the correction", "known_error": "Four deep acceptors' levels were 0.4 to 1.2 eV deeper than measured."}, "notes": ["Charges from +1 to −1 were calculated, in a supercell of 96 atoms whose images lie 14.7 Å apart. There, at one mean-value k-point, away from Γ, VASP relaxed twelve defect structures with PBEsol, and then, with r²SCAN+rVV10, the best at each charge that the defect held. A relaxation stops, often at its first step in the second functional, once it is predicted to gain under 4 meV more in the first or 8 meV in the second, and that gain is counted. One that runs out of steps may have up to 50 meV left. The size correction (after Kumagai and Oba) uses a static permittivity of 8.9 to 11.8 by axis. Of three sites it is on the one that is lowest at a charge of −1, by 0.74 and 0.96 eV in PBEsol. Its other charges were started only there, and on another site its levels may differ. Of the six sites that Se has, only three were calculated.", "Only the nearest neighbours are listed, so longer bonds may be left out.", "The remaining notes are on the crystal's structure and ground state.", "r²SCAN+rVV10 puts Cu's and Ag's filled d levels too high, so such a compound's gap is typically 0.6 to 1.1 eV too narrow, and can close."], "caution": "Some of these results are doubtful; see the notes after them.", "structure": {"cell": {"a": 12.598, "b": 7.504, "c": 17.93, "beta": 127.96}, "sites": [["K", "4e", 0.0846, 0.1175, 0.2399], ["K", "4e", 0.2813, 0.6331, 0.6133], ["Ag", "4e", 0.0266, 0.0097, 0.4269], ["As", "4e", 0.2816, 0.0919, 0.6575], ["As", "4e", 0.3341, 0.558, 0.3699], ["As", "4e", 0.3863, 0.169, 0.5066], ["Se", "4e", 0.0889, 0.2234, 0.056], ["Se", "4e", 0.1527, 0.6924, 0.229], ["Se", "4e", 0.2158, 0.0943, 0.9196], ["Se", "4e", 0.2522, 0.5844, 0.959], ["Se", "4e", 0.3839, 0.2098, 0.8142], ["Se", "4e", 0.4582, 0.2426, 0.6644]], "relaxed_in": "r²SCAN+rVV10", "starting_structure": "a measured one from the Crystallography Open Database"}, "values": {"host_band_gap_eV": 2.57, "stable_charges": [1, 0, -1], "transition_levels": [{"charges": "+1/0", "above_valence_band_eV": 0.13, "below_conduction_band_eV": 2.44}, {"charges": "0/-1", "above_valence_band_eV": 0.85, "below_conduction_band_eV": 1.72}]}, "ground_state": {"method": "r²SCAN+rVV10", "program": "our DFT code", "energy_above_hull_meV_per_atom": 0, "magnetic_order": "none"}, "notes_on_the_results": {"notes": ["VASP then ran DD-RSH-CAM on three of the defect's structures and on the perfect cell, with the atoms held. Those are the states that were stable in r²SCAN or might become so, and the hybrid hasn't tested any other charge. The valence-band top is the perfect cell's highest level, moved by r²SCAN's step from its k-point to the true top, and the gap of 2.6 eV is DD-RSH-CAM's by our DFT code. DD-RSH-CAM's share of exact exchange falls from 100% at short range to 15% at long range, which is the inverse of the crystal's electronic permittivity, and is half way between at 0.4 Å.", "As the Fermi level rises through the gap, the defect's charge goes from +1 to 0, then −1. (+1/0) lies 0.13 eV above the valence-band top and 2.44 eV below the conduction-band bottom. (0/−1) lies 0.85 eV above the valence-band top and 1.72 eV below the conduction-band bottom.", "Counting from the valence-band top, the study from r²SCAN+rVV10's energies, in HSE06's gap of 2.1 eV, has (0/−1) at 0.62 eV. That puts (0/−1) 1.52 eV below HSE06's conduction-band bottom.", "At a charge of −1, it has 2 As at 1.82 to 1.85 Å and 1 K at 2.87 Å, where Se had 2 As at 2.44 to 2.47 Å and 2 K at 3.35 to 3.42 Å (of which 1 K is now 3.72 Å away), and lies 0.6 Å off the site. At a charge of 0, with one unpaired electron and 43% of the atoms' spin on one N, it has 2 As at 1.81 to 1.85 Å and 1 K at 2.92 Å, where Se had 2 As at 2.44 to 2.47 Å and 2 K at 3.35 to 3.42 Å (of which 1 K is now 3.80 Å away), and lies 0.7 Å off the site. At a charge of +1, it has 2 As at 1.92 to 2.00 Å, 1 Se at 1.94 Å and 1 K at 3.30 Å, where Se had 2 As at 2.44 to 2.47 Å and 2 K at 3.35 to 3.42 Å (of which 1 K is now 4.68 Å away), and lies 1.1 Å off the site, and 2 Se atoms have moved 1.0 to 1.2 Å towards the defect's site.", "At a charge of −1, DD-RSH-CAM leaves a force of 0.9 eV/Å, net of any in the perfect cell, on an atom, so that state might gain up to some tenths of an eV by relaxing."]}, "run_times": {"this_property": ["Our DFT code, r²SCAN DFPT permittivity and Born charges with their ground state (48 atoms, 12 k-points, further k-points of its own for the field's response): 5.8 min on 16 vCPUs (Intel Xeon).", "Our DFT code, RPA@r²SCAN dielectric matrix at one q-point with its ground state (48 atoms, 1 k-point, 5,575 empty bands, 100 eV screening cutoff): 42 min on 16 vCPUs (Intel Xeon).", "Our DFT code, DD-RSH-CAM single point (48 atoms, 4 k-points): 11 min on 32 vCPUs (Intel Xeon).", "Our DFT code, DD-RSH-CAM's screened stand-in single point with band energies (48 atoms, 4 k-points, bands at 3 k-points): 3.0 h on 32 vCPUs (Intel Xeon).", "Our DFT code, r²SCAN single point, 2 runs (48 atoms): 25 s (12 k-points) and 40 s (32 k-points) on 16 vCPUs (Intel Xeon).", "Our DFT code, r²SCAN single point with band energies, 4 runs (48 atoms): from 31 s (18 k-points, bands at 4 k-points) to 2.2 min (12 k-points, bands at 55 k-points) on 16 vCPUs, summing to 5.6 min.", "Our DFT code, HSE06 single point with band energies (48 atoms, 4 k-points, bands at 3 k-points): 1.8 h on 32 vCPUs (Intel Xeon).", "Our DFT code, r²SCAN DFPT Γ-point phonons, permittivity and Born charges with their ground state (48 atoms, 12 k-points, further k-points of its own for the field's response): 22 min on 16 vCPUs (Intel Xeon).", "pydefect, finite-size charge corrections, 22 runs: 2 to 6 s each on 4 vCPUs (AMD EPYC), summing to 70 s.", "Its runs, timed or not, include those on the perfect crystal, and the semilocal search for the defect's structures."]}}